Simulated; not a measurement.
{"formula": "Sc4PdZn2Al", "space_group": "R-3m", "property": "Bader charges", "method": {"name": "r²SCAN, with Bader's analysis of the density", "program": "our DFT code", "known_error": "In our tests on over 100 crystals, our DFT code's and VASP's mean charges of an element differed by 0.01 e in the median, and by about 0.3 e at most, in perchlorates, where our DFT code's match a calculation with all the electrons."}, "notes": ["Sites are numbered by element in the order of the structure's list, and are given only where an element's atoms differ by 0.05 e or more.", "A Bader charge is not an oxidation state: in a salt it's usually smaller, and in an alloy it also counts how the atoms share the space.", "Our own script averages the atoms' charges, and gives any maximum of the density on a bond between two like atoms of a non-metal or metalloid to those atoms.", "Electrons between the atoms, as in an electride, count as an atom's unless the density has a maximum there."], "structure": {"cell": {"a": 4.721, "c": 23.043}, "sites": [["Sc", "6c", 0, 0, 0.1214], ["Sc", "6c", 0, 0, 0.3722], ["Pd", "3a", 0, 0, 0], ["Zn", "6c", 0, 0, 0.2459], ["Al", "3b", 0, 0, 0.5]], "relaxed_in": "r²SCAN", "starting_structure": "a calculated one from the Alexandria database"}, "values": {"mean_charges_e": {"Sc": 1.46, "Pd": -2.07, "Zn": -1.22, "Al": -1.32}, "charges_of_unlike_sites_e": {"Sc1": 1.42, "Sc2": 1.5}, "mean_basin_volumes_Å3": {"Sc": 12.0, "Pd": 28.4, "Zn": 23.0, "Al": 26.1}}, "ground_state": {"method": "r²SCAN", "program": "our DFT code", "energy_above_hull_meV_per_atom": 8, "magnetic_order": "none"}, "run_times": {"this_property": ["Our DFT code, r²SCAN single point with Bader charges (8 atoms, 784 k-points): 19 s on 4 vCPUs (AMD EPYC)."]}}